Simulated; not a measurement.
{"formula": "FeAl", "space_group": "P4/mmm", "property": "orbital make-up of the electronic states", "method": {"name": "r²SCAN, with Löwdin's projections of the states", "program": "our DFT code", "known_error": "In our tests on 61 crystals, our DFT code and VASP agreed within 0.05 eV on a centre and 1 point on a share nine times in ten, but another choice of orbitals often changes a share by 10 to 60% of itself, and typically moves a centre by 0.1 eV, or by 0.3 for an early metal's d and 0.7 for a metal's p."}, "notes": ["Our DFT code projects the states on free atoms' orbitals, made orthogonal by Löwdin's method, and our own script averages over energy, so counts and shares are approximate.", "A shell's centre is the mean energy of the middle 80% of its filled states, over all its element's atoms, and its marks are the means around their 10% and 90% points. Its count includes its share of the bonds, so a formally empty shell has one too.", "Energies are from the Fermi level, and states are counted down to −12 eV, or −17 for Al 3p. A shell may have gaps between its marks, so its centre is a mean and needn't be a level. Weight in a distant band can pull a mark far out, and the centre too.", "Densities of states are of both spins, and are converged to about 5%, except beside narrow peaks and in dips. Those at the Fermi level are averaged over about 0.1 eV, so beside a steep edge they take in its tail.", "The rest of the states lies in shells that aren't named, such as most elements' outer s, or in no orbital, as between the atoms. Most metals' empty p shells aren't projected on, so their neighbours' counts and shares take in part of that weight.", "The remaining notes are on the crystal's structure and ground state.", "A real form can lie above another if it is made at high pressure or temperature. DFT can also misrank two forms, as r²SCAN puts rutile above anatase, and hcp Co above bcc.", "r²SCAN puts the magnetic metals Cr, Fe and Co too low in energy beside many of their compounds, so one that has been made can seem unstable, most of all where that element is among its competing phases.", "r²SCAN can give a metal moments that are too large, or that the real one lacks, and can choose the wrong order."], "structure": {"cell": {"a": 3.052, "c": 2.711}, "sites": [["Fe", "1a", 0, 0, 0], ["Al", "1d", 0.5, 0.5, 0.5]], "relaxed_in": "r²SCAN", "starting_structure": "a measured one from the Crystallography Open Database"}, "values": {"filled_shells": {"Fe 3d": {"electrons_per_atom": 6.9, "centre_eV": -2.47, "lower_mark_eV": -4.4, "upper_mark_eV": -0.7}, "Al 3p": {"electrons_per_atom": 2.4, "centre_eV": -4.08, "lower_mark_eV": -7.9, "upper_mark_eV": -1.2}}, "states_at_the_fermi_level_per_eV_per_atom": 0.5, "mean_states_per_eV_per_atom_in_ranges_from_the_fermi_level": {"−1.5 to 0 eV": 0.77, "−0.3 to 0 eV": 0.61, "0 to 0.3 eV": 0.54, "0 to 1.5 eV": 0.62}, "shares_at_the_fermi_level_percent": {"Fe 3d": 71, "Al 3p": 19, "the rest": 10}, "states_at_the_fermi_level_per_eV_per_atom_of_its_element": {"Fe 3d": 0.71, "Al 3p": 0.19}}, "ground_state": {"method": "r²SCAN", "program": "our DFT code", "energy_above_hull_meV_per_atom": 45, "magnetic_order": "antiferromagnetic"}, "notes_on_the_results": {"notes": ["Within 1.5 eV of the Fermi level the density of states, per eV and atom and averaged over about 0.1 eV, is highest (1.37) at −1.20 eV. It stays above half of that from −2.63 to −0.78 eV. Within 1.5 eV of the Fermi level it is lowest (0.41) at the upper end of that range.", "The remaining notes are on the crystal's structure and ground state.", "The crystal's relaxation began in space group Pm-3m with 2 atoms in the primitive cell, and didn't keep that symmetry.", "Another structure of this formula, one built by analogy with a form of FeGa, in space group R-3m, lies 34 meV per atom below the crystal."]}, "run_times": {"this_property": ["Our DFT code, r²SCAN single point with density of states (4 atoms, 832 k-points, 5,400-point k-mesh for the density of states, spin-polarised): 12 s on 4 vCPUs (AMD EPYC)."]}}